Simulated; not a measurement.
{"formula": "YRhP", "space_group": "P2_13", "property": "Bader charges", "method": {"name": "r²SCAN, with Bader's analysis of the density", "program": "our DFT code", "known_error": "In our tests on over 100 crystals, our DFT code's and VASP's mean charges of an element differed by 0.01 e in the median, and by about 0.3 e at most, in perchlorates, where our DFT code's match a calculation with all the electrons."}, "notes": ["A Bader charge is not an oxidation state: in a salt it's usually smaller, and in an alloy it also counts how the atoms share the space.", "Our own script averages the atoms' charges, and gives any maximum of the density on a bond between two like atoms of a non-metal or metalloid to those atoms.", "Electrons between the atoms, as in an electride, count as an atom's unless the density has a maximum there."], "caution": "The crystal's structure or ground state is in some doubt; see the notes after the results.", "values": {"mean_charges_e": {"Y": 1.75, "Rh": -0.87, "P": -0.88}, "mean_basin_volumes_Å3": {"Y": 15.6, "Rh": 22.4, "P": 19.0}}, "structure": {"cell": {"a": 6.105}, "sites": [["Y", "4a", 0.0848, 0.0848, 0.0848], ["Rh", "4a", 0.4264, 0.4264, 0.4264], ["P", "4a", 0.8126, 0.8126, 0.8126]], "relaxed_in": "r²SCAN", "starting_structure": "a calculated one from the Open Quantum Materials Database"}, "ground_state": {"method": "r²SCAN", "program": "our DFT code", "energy_above_hull_meV_per_atom": 17, "magnetic_order": "none"}, "notes_on_the_results": {"notes": ["The remaining notes are on the crystal's structure and ground state.", "Another structure of this formula, one built by analogy with a form of LaRhP, in space group I4_1md, lies 8 meV per atom below the crystal."]}, "run_times": {"this_property": ["Our DFT code, r²SCAN single point with Bader charges (12 atoms, 432 k-points): 30 s on 4 vCPUs (Intel Xeon)."]}}